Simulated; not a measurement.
{"formula": "SrIrIn4", "space_group": "Pmma", "property": "surface energy and work function", "of": {"face": "(1 0 0)", "terminations": ["In, with In at 0.58 Å and SrIrIn at 2.17 Å beneath it as cut", "In, with SrIrIn at 1.59 Å beneath it as cut"]}, "method": {"name": "r²SCAN on a slab", "program": "dft", "known_error": "In our r²SCAN tests, work functions were 0.2 eV too low on average and up to 0.7 (37 faces of 16 crystals), and five elements' mean surface energies within 21% of measurement; compounds' are untested."}, "notes": ["The surface stress is rough: in our test on one face of a metal, it went from 0.8 to 1.9 N/m with the mesh and the thickness.", "The cut breaks 20.9 In–In (3.11 to 3.36 Å), 15.0 Sr–In (3.57 to 3.74 Å) and 3.0 Ir–In (2.62 Å) bonds per nm², for the two new faces together.", "The slab's two sides differ, so its energy and stress are their means, and any pair of numbers is in the order of the terminations.", "The slab is bare and stoichiometric. A learned potential (PET-OMat) chose its cut and starting positions, from which r²SCAN relaxed it, with its middle held. A reconstruction may have been missed, and no other thickness was tried.", "The values leave out spin–orbit coupling."], "values": {"mean_surface_energy_J_per_m2": 1.02, "work_function_eV": [4.23, 3.86], "mean_tensile_surface_stress_averaged_over_directions_N_per_m": -0.1, "outer_atoms_move_out_from_slab_middle_A": [{"In": 0.1}, {"In": -0.21}]}, "structure": {"cell": {"a": 8.693, "b": 4.346, "c": 7.695}, "sites": [["Sr", "2e", 0.25, 0, 0.3948], ["Ir", "2e", 0.25, 0, 0.8107], ["In", "2a", 0, 0, 0], ["In", "2f", 0.25, 0.5, 0.0589], ["In", "4j", 0.067, 0.5, 0.6918]], "relaxed_in": "r²SCAN", "starting_structure": "a calculated one from the Materials Project", "slab": {"atoms": 24, "thickness_A": 17.4, "surface_cell": {"a": 4.35, "b": 7.69, "gamma": 90.0}}}, "ground_state": {"method": "r²SCAN", "program": "dft", "energy_above_hull_meV_per_atom": 0, "magnetic_order": "none"}, "notes_on_the_results": {"notes": ["Another cut of this face gives 1.01 J/m²."]}, "run_times": {"this_property": ["The learned potential PET-OMat, first guess at the structure, which DFT may not use (12 atoms): 12 s on 4 vCPUs (Intel Xeon).", "The learned potential PET-OMat, screening and relaxations of candidate slabs, 3 runs (at most 112 atoms): from 59 s (1 face) to 3.4 min (13 faces) on 16 vCPUs (AMD EPYC), summing to 5.6 min.", "r²SCAN relaxation in a fixed cell, 5 runs (cell with vacuum): from 33 s (24 atoms, 45 k-points, 4 steps) to 2.2 min (48 atoms, 27 k-points, 8 steps) on 16 vCPUs (AMD EPYC), summing to 6.7 min.", "r²SCAN single point, 10 runs: from 22 s (12 atoms, 819 k-points) to 1.9 min (48 atoms, 52 k-points, cell with vacuum) on 16 vCPUs (AMD EPYC), summing to 9.5 min.", "Together these used 5.8 vCPU-hours.", "These runs were for 5 cuts of its faces together."]}}